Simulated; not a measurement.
{"material": "amorphous SiO₂/largely crystalline HfO₂ with an oxide layer of 75% Sc and 25% In", "family": "dipole layers between amorphous silica and largely crystalline hafnia", "design": {"dopant": "Sc", "codopant": "In", "share": 25}, "added_cations_1e14_per_cm2": {"In": 1.81, "Sc": 5.44}, "method": "Learned potentials made this structure. NEP89 quenched the two films, and PET-MAD relaxed them, and then, with every mass set to 25 u, melted the middle of the stack at 5000 K, held it at 3200 K for 4.5 ps, cooled it to 1400 K in 9 ps and then to 100 K, and relaxed it. r²SCAN at 500 eV (PAW, Γ point, dipole correction) then relaxed it for up to 12 steps, towards 0.12 eV/Å. Atoms tagged 0 stayed where the potentials put them, and those tagged 2 moved as one body. The undoped stacks' and crystalline oxides' values were calculated beforehand in the DFT code, with the same PAW files. A threshold shift is the vacuum step of a blank, which is the same stack with a layer of HfO₂, less this stack's.", "check_against_measurements": "This method missed its check: for six elements, differences between mean shifts were 0.32 V off, where 0.25 was allowed and predicting no change gives 0.44. That supports a large change's direction, and not its size. The other quantities are unchecked. No measured shift was compared for In. Measured with Sc alone, in other stacks: −0.05 V for a whole film of its oxide, with fixed charge taken out (Adachi et al., ECS Transactions 11(4), 157, 2007).", "limits": "There is no silicon channel, gate metal or fixed charge, and the layer was put at the interface by hand. The potentials have no explicit long-range electrostatics. PET-MAD's energies favour large dipoles more than r²SCAN's do, so it probably exaggerates differences between layers. The slab's free faces can set its gap. The melt's height is fixed by an assumed volume for each oxide, which the added thickness mostly repeats.", "note": "This is one small glass. Its step scatters from glass to glass by 0.6 to 1.2 V, depending on the layer, so only the mean of many is a prediction. A state's shares are as the DFT code divides it among the atoms, and another division would give other shares.", "zero_of_the_shifts": "The blank only adds HfO₂ to HfO₂, which should shift nothing, yet its vacuum step lies 0.26 ± 0.05 V from that of the stack with no layer, for an unknown cause. So the zero of these shifts is unsure by about that much, and those from the blank were mostly more negative than the measured ones. This layer's mean shift is negative from the blank and positive from the stack with no layer, so the calculation doesn't show which way it moves a threshold.", "threshold_shift_of_all_cells_V": {"mean": -0.006, "standard_error": 0.071, "cells": 124, "mean_from_the_stack_with_no_layer": 0.261}, "r2SCAN": {"vacuum_step_hafnia_less_silica_eV": -2.222, "slab_gap_eV": 3.405, "highest_filled_state_shares": {"O": 0.95, "Si": 0.02, "Hf": 0.0, "In": 0.0, "Sc": 0.03}, "lowest_empty_state_shares": {"O": 0.38, "Si": 0.0, "Hf": 0.61, "In": 0.0, "Sc": 0.01}, "threshold_shift_V": 0.629, "largest_force_left_eV_per_angstrom": 0.106, "dopants": {"In": {"effective_coordination_number": 4.74, "oxygen_bond_angstrom": 2.111, "share_of_its_oxygens_on_Si": 0.56, "share_of_its_oxygens_on_Hf": 0.33}, "Sc": {"effective_coordination_number": 4.53, "oxygen_bond_angstrom": 2.07, "share_of_its_oxygens_on_Si": 0.43, "share_of_its_oxygens_on_Hf": 0.48}}, "Si_O_Si_bridges": 39, "oxygens_on_one_Si": 18, "O_O_bonds": 0}, "structure_from_the_learned_potentials": {"cell_angstrom": [10.5, 10.5, 29.0], "elements": "O O O Si O O Si O O Si Si Si O O Si Si O Si O Si O Si Si Si O O Si O Si O O O Si Si O O Si O O Si O O Si O O O O O O O O O O Si O Si Si O O Si O O O O O O O O Si O O O O O O O Hf Hf Hf Hf Hf Hf O Hf O Hf O O O O Hf O Hf O O O Hf O O Hf O O O O O O Hf Hf O O O O Hf Hf O O O O O O O O O O Hf O O O O O Hf Hf Hf Hf O Hf O Hf O O O O O Hf In O Sc Sc O O O O Sc O Sc O O O In Sc O Sc O O", "tags": "10010000100000111011110111110010001010000100001011110011000110000111010121122221211111121222112222112211111121212121211121222121221122221212122111111111111111111111", "positions_angstrom": [[0.523, 0.846, 13.581], [1.394, 6.51, 7.57], [8.62, 4.161, 5.312], [1.127, 6.134, 10.789], [8.257, 10.079, 8.852], [5.277, 7.773, 5.784], [3.845, 8.242, 6.352], [9.301, 0.424, 6.75], [4.781, 0.833, 11.237], [4.896, 7.31, 9.062], [1.675, 0.043, 8.938], [8.517, 4.153, 8.44], [9.757, 8.275, 7.484], [2.667, 0.768, 7.901], [8.474, 9.819, 10.471], [6.312, 1.343, 11.212], [4.955, 1.879, 14.311], [6.628, 7.547, 6.638], [4.005, 2.994, 10.011], [0.932, 1.381, 15.03], [3.864, 4.733, 11.916], [4.204, 0.793, 15.358], [4.367, 3.67, 6.355], [3.254, 0.602, 11.712], [4.925, 8.136, 10.426], [10.325, 5.615, 11.695], [9.032, 4.539, 11.461], [8.427, 8.273, 10.925], [2.022, 5.938, 6.187], [6.277, 7.185, 8.205], [6.694, 2.271, 12.49], [3.202, 4.806, 6.22], [3.911, 0.792, 6.89], [8.727, 9.536, 7.401], [6.448, 2.218, 9.829], [3.847, 7.892, 7.956], [0.766, 9.094, 16.13], [3.892, 2.138, 5.932], [4.679, 3.568, 7.944], [0.535, 7.675, 8.29], [0.061, 2.708, 6.481], [9.828, 10.484, 11.022], [7.195, 4.681, 5.982], [7.486, 8.92, 6.57], [1.434, 8.998, 8.534], [0.747, 5.16, 5.47], [10.024, 2.617, 17.806], [3.81, 9.864, 6.109], [0.252, 6.994, 9.71], [7.236, 0.064, 11.202], [2.878, 4.201, 14.974], [0.285, 2.817, 15.327], [7.202, 4.192, 7.52], [10.064, 4.243, 6.132], [8.0, 5.378, 12.426], [3.604, 4.578, 10.3], [5.148, 2.332, 8.873], [7.341, 6.294, 5.921], [0.371, 0.977, 8.737], [6.436, 2.68, 14.038], [2.157, 0.402, 10.464], [2.702, 7.331, 5.598], [9.688, 4.899, 7.583], [8.979, 2.593, 8.557], [5.714, 4.137, 5.504], [1.976, 4.882, 10.151], [4.391, 5.764, 9.497], [8.438, 4.728, 9.938], [9.943, 1.676, 7.605], [2.616, 1.272, 15.296], [5.21, 1.019, 7.886], [2.705, 2.002, 12.405], [9.962, 0.811, 23.688], [2.3, 8.839, 15.776], [8.214, 6.965, 17.964], [1.213, 3.204, 21.672], [2.966, 4.621, 22.153], [1.213, 1.959, 23.26], [8.219, 7.203, 23.263], [3.701, 3.481, 13.403], [6.465, 4.622, 22.152], [8.334, 8.304, 19.418], [6.499, 4.102, 19.989], [4.63, 3.37, 19.508], [9.59, 3.08, 11.758], [1.188, 5.898, 19.579], [5.875, 6.753, 19.229], [8.224, 8.453, 21.68], [7.611, 2.552, 15.077], [1.215, 5.732, 21.873], [9.966, 9.868, 22.166], [1.217, 8.453, 21.68], [1.227, 9.008, 19.566], [3.091, 9.8, 20.029], [9.969, 8.5, 23.642], [2.964, 8.502, 23.636], [8.214, 1.956, 23.258], [2.963, 3.254, 23.628], [7.954, 4.174, 17.784], [6.609, 5.683, 17.7], [9.964, 3.252, 23.633], [4.714, 0.483, 21.869], [1.265, 4.761, 17.953], [8.202, 9.622, 17.843], [7.772, 1.482, 18.614], [10.155, 4.447, 20.018], [4.578, 8.177, 19.549], [4.196, 8.015, 15.761], [4.716, 5.736, 21.865], [5.674, 4.145, 13.996], [6.462, 3.253, 23.624], [9.899, 1.816, 20.046], [2.963, 9.87, 22.162], [8.391, 3.18, 19.48], [2.969, 6.059, 23.681], [0.522, 8.923, 17.736], [8.217, 0.48, 21.874], [9.799, 9.75, 19.983], [0.316, 0.248, 16.132], [10.314, 7.302, 19.706], [2.964, 0.813, 23.684], [6.465, 9.394, 19.909], [1.212, 0.481, 21.875], [4.712, 3.21, 21.669], [6.464, 9.871, 22.161], [6.078, 6.964, 16.181], [6.466, 6.06, 23.68], [2.858, 4.509, 20.084], [8.22, 3.204, 21.672], [8.217, 5.733, 21.869], [0.99, 2.848, 19.258], [3.017, 4.59, 16.89], [4.713, 1.959, 23.254], [4.718, 7.206, 23.259], [9.965, 6.058, 23.685], [9.966, 4.619, 22.157], [10.176, 8.193, 15.38], [1.216, 7.204, 23.264], [3.357, 6.462, 16.778], [6.467, 8.502, 23.633], [2.89, 2.701, 18.306], [4.716, 8.458, 21.677], [6.462, 0.813, 23.682], [9.702, 0.588, 18.295], [3.8, 7.929, 12.14], [2.589, 7.363, 19.463], [8.944, 7.244, 12.42], [3.381, 0.698, 18.344], [4.766, 1.113, 16.844], [1.99, 7.082, 11.714], [4.912, 4.376, 17.722], [3.176, 9.811, 12.62], [6.311, 0.186, 18.216], [4.998, 1.435, 19.332], [0.27, 1.467, 11.783], [4.604, 7.149, 13.915], [1.307, 0.695, 18.809], [4.607, 9.188, 17.839], [6.509, 6.056, 14.102], [8.425, 7.46, 15.895], [8.211, 5.473, 15.559], [9.04, 3.618, 16.053], [4.706, 9.825, 15.016], [7.803, 7.691, 13.95]]}, "structure_after_r2SCAN": {"cell_angstrom": [10.5, 10.5, 29.0], "elements": "O O O Si O O Si O O Si Si Si O O Si Si O Si O Si O Si Si Si O O Si O Si O O O Si Si O O Si O O Si O O Si O O O O O O O O O O Si O Si Si O O Si O O O O O O O O Si O O O O O O O Hf Hf Hf Hf Hf Hf O Hf O Hf O O O O Hf O Hf O O O Hf O O Hf O O O O O O Hf Hf O O O O Hf Hf O O O O O O O O O O Hf O O O O O Hf Hf Hf Hf O Hf O Hf O O O O O Hf In O Sc Sc O O O O Sc O Sc O O O In Sc O Sc O O", "tags": "10010000100000111011110111110010001010000100001011110011000110000111010121122221211111121222112222112211111121212121211121222121221122221212122111111111111111111111", "positions_angstrom": [[0.542, 0.558, 13.364], [1.394, 6.51, 7.57], [8.62, 4.161, 5.312], [1.09, 6.15, 10.801], [8.257, 10.079, 8.852], [5.277, 7.773, 5.784], [3.845, 8.242, 6.352], [9.301, 0.424, 6.75], [4.709, 0.752, 11.006], [4.896, 7.31, 9.062], [1.675, 0.043, 8.938], [8.517, 4.153, 8.44], [9.757, 8.275, 7.484], [2.667, 0.768, 7.901], [8.475, 9.78, 10.482], [6.258, 1.214, 11.093], [4.857, 1.486, 14.158], [6.628, 7.547, 6.638], [4.008, 3.008, 10.009], [0.86, 0.949, 14.866], [3.907, 4.733, 11.875], [4.108, 0.312, 15.097], [4.367, 3.67, 6.355], [3.242, 0.505, 11.639], [4.936, 8.141, 10.419], [10.305, 5.644, 11.73], [9.025, 4.579, 11.46], [8.614, 8.299, 11.124], [2.022, 5.938, 6.187], [6.277, 7.185, 8.205], [6.551, 2.133, 12.393], [3.202, 4.806, 6.22], [3.911, 0.792, 6.89], [8.727, 9.536, 7.401], [6.466, 2.182, 9.792], [3.847, 7.892, 7.956], [0.542, 8.586, 15.692], [3.892, 2.138, 5.932], [4.679, 3.568, 7.944], [0.535, 7.675, 8.29], [0.061, 2.708, 6.481], [9.741, 10.632, 10.944], [7.195, 4.681, 5.982], [7.486, 8.92, 6.57], [1.434, 8.998, 8.534], [0.747, 5.16, 5.47], [9.661, 2.052, 17.529], [3.81, 9.864, 6.109], [0.238, 6.978, 9.695], [7.137, -0.09, 11.154], [2.685, 3.861, 14.676], [0.298, 2.393, 15.265], [7.202, 4.192, 7.52], [10.064, 4.243, 6.132], [7.965, 5.378, 12.413], [3.588, 4.595, 10.27], [5.148, 2.332, 8.873], [7.341, 6.294, 5.921], [0.371, 0.977, 8.737], [6.338, 2.309, 13.983], [2.104, 0.302, 10.47], [2.702, 7.331, 5.598], [9.688, 4.899, 7.583], [8.979, 2.593, 8.557], [5.714, 4.137, 5.504], [1.953, 4.882, 10.179], [4.369, 5.775, 9.472], [8.443, 4.737, 9.934], [9.943, 1.676, 7.605], [2.502, 0.714, 15.26], [5.21, 1.019, 7.886], [2.684, 1.901, 12.311], [9.59, 0.192, 23.33], [2.093, 8.324, 15.429], [7.86, 6.324, 17.808], [0.84, 2.585, 21.314], [2.593, 4.002, 21.795], [0.84, 1.34, 22.902], [7.846, 6.584, 22.905], [3.749, 3.332, 13.211], [6.092, 4.003, 21.794], [7.956, 7.741, 19.126], [6.137, 3.495, 19.623], [4.255, 2.726, 19.161], [9.589, 3.124, 11.792], [0.802, 5.309, 19.244], [5.456, 6.143, 18.999], [7.852, 7.834, 21.322], [7.568, 2.09, 14.933], [0.842, 5.113, 21.514], [9.593, 9.248, 21.808], [0.844, 7.834, 21.321], [0.855, 8.403, 19.141], [2.712, 9.202, 19.656], [9.596, 7.881, 23.284], [2.592, 7.882, 23.278], [7.841, 1.337, 22.9], [2.59, 2.635, 23.27], [7.639, 3.618, 17.455], [6.238, 5.084, 17.503], [9.591, 2.633, 23.275], [4.341, -0.136, 21.511], [0.879, 4.217, 17.603], [7.888, 8.967, 17.449], [7.444, 0.854, 18.304], [9.785, 3.849, 19.681], [4.175, 7.581, 19.218], [3.992, 7.514, 15.566], [4.343, 5.117, 21.506], [5.627, 3.802, 14.072], [6.089, 2.634, 23.266], [9.57, 1.202, 19.715], [2.59, 9.251, 21.804], [8.04, 2.578, 19.119], [2.596, 5.44, 23.323], [0.167, 8.221, 17.262], [7.844, -0.14, 21.515], [9.451, 9.16, 19.606], [0.113, -0.268, 15.808], [9.967, 6.735, 19.355], [2.591, 0.194, 23.326], [6.108, 8.8, 19.579], [0.839, -0.138, 21.517], [4.339, 2.59, 21.311], [6.091, 9.251, 21.803], [5.833, 6.358, 16.006], [6.093, 5.44, 23.322], [2.46, 3.88, 19.729], [7.847, 2.585, 21.313], [7.844, 5.113, 21.511], [0.649, 2.242, 18.959], [2.672, 4.099, 16.603], [4.34, 1.34, 22.896], [4.344, 6.586, 22.901], [9.592, 5.438, 23.327], [9.593, 4.0, 21.799], [9.987, 7.781, 14.759], [0.843, 6.585, 22.906], [3.085, 5.96, 16.57], [6.094, 7.882, 23.275], [2.531, 2.09, 17.981], [4.342, 7.839, 21.319], [6.089, 0.194, 23.324], [9.351, 0.014, 17.928], [3.811, 7.858, 12.106], [2.221, 6.759, 19.136], [9.011, 7.286, 12.72], [3.031, 0.113, 17.901], [4.652, 0.609, 16.602], [1.969, 7.102, 11.705], [4.541, 3.779, 17.42], [3.265, 9.772, 12.617], [5.964, -0.399, 17.888], [4.594, 0.796, 19.033], [0.267, 1.502, 11.7], [4.508, 6.773, 13.738], [0.943, 0.052, 18.421], [4.288, 8.62, 17.515], [6.44, 5.742, 13.899], [8.286, 7.049, 15.829], [8.306, 5.124, 15.314], [8.969, 3.257, 15.835], [4.602, 9.321, 14.834], [7.534, 7.501, 14.023]]}, "run_times": ["melt and quench of 2 cells with the learned potential PET-MAD, 64 runs (164 atoms): 2,433 to 5,319 s each on 4 vCPUs (AMD EPYC, Intel Xeon).", "r²SCAN relaxation, 126 runs (164 atoms): 102 to 1,076 s each on 16 vCPUs (AMD EPYC, Intel Xeon).", "HSE06 single point, 4 runs (164 atoms): 652 to 1,494 s each on 16 vCPUs (AMD EPYC, Intel Xeon)."]}